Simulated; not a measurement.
{"formula": "Cs2NaFeCl6", "space_group": "Fm-3m", "property": "the optical frequencies, with the atoms that move in each", "method": {"name": "lattice dynamics at Γ, starting from the crystal as relaxed in revPBE+D3", "program": "our DFT code", "run_in": "revPBE+D3", "as_run": ["Our DFT code calculated the vibrations at Γ by perturbation theory in revPBE+D3, for the relaxed crystal, in its magnetic order and averaged over that order's domains."], "in_general": "The harmonic frequencies at the zone centre of the primitive cell are calculated in the ground state's own method and magnetic order, for a metal or an insulator. They leave out the longitudinal shift, anharmonicity and the rest of the zone, so they can't show that a crystal is stable. Against 15 or more crystals' measurements, r²SCAN's and HSE06's highest frequency was typically 2 or 3% off, more if soft. Our DFT code gives the force constants, or VASP the forces on displaced atoms, from which our own scripts take them. The scripts impose the crystal's symmetry and the acoustic sum rule, and find the modes."}, "notes": ["Our DFT code calculated the vibrations at Γ by perturbation theory in revPBE+D3, for the relaxed crystal, in its magnetic order and averaged over that order's domains."], "structure": {"cell": {"a": 10.436}, "sites": [["Cs", "8c", 0.25, 0.25, 0.25], ["Na", "4a", 0, 0, 0], ["Fe", "4b", 0.5, 0.5, 0.5], ["Cl", "24e", 0.2685, 0, 0]], "relaxed_in": "revPBE+D3", "starting_structure": "a measured one from the Crystallography Open Database"}, "values": {"lowest_optical_vibration_at_Γ_in_cm⁻¹": 50, "highest_vibration_at_Γ_without_the_longitudinal_shift_in_cm⁻¹": 275}, "notes_on_the_results": {"notes": ["Optical vibrations at Γ in cm⁻¹, each with the element that has the largest share of its kinetic energy: 50 (×3, 99% Cs), 51 (×3, 100% Cl), 65 (×3, 52% Cs), 104 (×3, 100% Cl), 122 (×3, 51% Na), 154 (×3, 99% Cl), 158 (×2, 100% Cl), 183 (×3, 39% Na), 231 (×3, 67% Cl), 275 (100% Cl). In a polar crystal these are the transverse frequencies.", "Each element's frequency in cm⁻¹, if one of its atoms moved in every primitive cell, all in step, with the other atoms held, as a root mean square over sites and directions: Cs 50, Na 145, Fe 176 and Cl 147. The root mean square of all the frequencies at Γ, with the three acoustic ones as zero, is 137 cm⁻¹."]}, "run_times": {"this_calculation": ["Our DFT code, revPBE+D3 DFPT Γ-point phonons with their ground state, 2 runs (20 atoms, spin-polarised): 6.4 min (36 k-points) and 25 min (150 k-points) on 16 vCPUs (AMD EPYC)."]}}